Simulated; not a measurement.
{"material": "amorphous La₀.₇B₀.₃O₁.₂₉N₀.₁₄ on GaN", "family": "amorphous insulators on GaN and silicon carbide", "design": {"channel": "GaN", "host": "La", "guest": "B", "share": 0.3, "nitrogen": 0.1}, "what": "one periodic stack of amorphous La₀.₇B₀.₃O₁.₂₉N₀.₁₄ and GaN(0001), with two interfaces", "formula": "Ga120La30B13H18N127O63", "method": "Quenched from the melt with the learned potential PET-MAD, and partly relaxed in r²SCAN with the channel's inner planes held. The barriers use this stack's line-up, HSE06 edges for the channel, and dielectric-dependent PBE0 edges for the vibrating glass. The channel is two mirrored halves, whose backs are capped with hydrogen and face each other across a gap.", "check_against_measurements": {"summary": "Barriers for holes were compared with 18 photoemission values from three groups, mostly of simple oxides on GaN. A change of insulator within one group's values was 0.63 eV off, against 1.03 eV for predicting no change, but among the metal oxides alone it was hardly better than predicting no change. Barriers for electrons failed the same check (1.6 eV off, no better than no change), and oxynitrides, the interface's own dipole and the other properties are unchecked.", "properties": {"barrier for holes": {"bar": "missed, with an error in a change of 0.63 eV, where 0.5 was allowed and predicting no change gives 1.03", "least_change_taken_as_resolved": "0.65 eV"}}, "failed": {"barrier for electrons": "an error in a change of 1.63 eV, against a bar of 0.50 and 1.60 for predicting no change"}}, "known_limit": "Against 12 measured cases on GaN and SiC, ten of this method's conduction edges were within about 0.8 eV, as often high as low. MgO's was about 3 eV too low, and that of an oxide of Al and Ti 1.5 eV too high. So a change in the barrier for electrons between insulators was no better than predicting none.", "caveats": ["By our own rule, a cell is partly crystallised if its cations' strongest Bragg peak is over half a perfect crystal's. Glassy ones have 0.15 to 0.4 of it, and some lie between.", "The hybrid's gaps of these glasses can miss those of real films by about 2 eV either way. Silica's is 9.9 eV against a measured 8.9 (Afanas'ev and Stesmans, 2000), and MgO's barriers on GaN are 2.3 eV for holes and 0.1 for electrons, against a measured 1.2 and 2.8 (Supardan and colleagues, 2019)."], "against_photoemission": "This very pair wasn't compared. In the check's La₂O₃ on GaN, the barrier for holes is 0.97 eV below one group's measured value. Nitrogen moves the valence edge, and this design may miss by another amount.", "quench_ps": 13.8, "partly_crystallised": false, "strongest_bragg_peak_of_the_cations": 0.188, "barriers_ev": {"electrons": 1.954, "holes": -0.205}, "r2scan_gap_at_one_k_point_ev": 1.803, "largest_force_left_ev_angstrom": 0.315, "structure_from_learned_potential": {"lattice_angstrom": [[9.567, 5.524, 0.0], [-9.567, 5.524, 0.0], [0.0, 0.0, 47.28]], "sites_fractional": [["Ga", 0.0026, 0.5087, 0.5953], ["Ga", 0.1787, 0.8406, 0.5933], ["Ga", 0.013, 0.0084, 0.5928], ["Ga", 0.1719, 0.3331, 0.5968], ["Ga", 0.3308, 0.6624, 0.5946], ["Ga", 0.3414, 0.1671, 0.592], ["Ga", 0.5034, 0.5025, 0.5944], ["Ga", 0.6686, 0.8376, 0.5945], ["Ga", 0.5009, 0.0018, 0.5912], ["Ga", 0.6712, 0.3382, 0.5947], ["Ga", 0.8412, 0.67, 0.5888], ["Ga", 0.8396, 0.1741, 0.5858], ["N", 0.1698, 0.6703, 0.5799], ["N", 0.3387, 0.0032, 0.5773], ["N", 0.1759, 0.1726, 0.5795], ["N", 0.3346, 0.4984, 0.5807], ["N", 0.5011, 0.8327, 0.5805], ["N", 0.5061, 0.3372, 0.5801], ["N", 0.6712, 0.6726, 0.5803], ["N", 0.8401, 0.0045, 0.581], ["N", 0.6706, 0.1708, 0.5799], ["N", 0.8346, 0.4986, 0.5787], ["N", 0.0102, 0.8419, 0.5795], ["N", 0.0079, 0.3416, 0.581], ["Ga", 0.1673, 0.6675, 0.5388], ["Ga", 0.333, 0.0001, 0.5373], ["Ga", 0.1685, 0.1684, 0.5385], ["Ga", 0.3334, 0.4995, 0.5393], ["Ga", 0.4992, 0.8321, 0.5388], ["Ga", 0.5008, 0.3342, 0.5388], ["Ga", 0.666, 0.6667, 0.5386], ["Ga", 0.8339, 0.9983, 0.5379], ["Ga", 0.6652, 0.1676, 0.5376], ["Ga", 0.8335, 0.4985, 0.538], ["Ga", 0.0028, 0.8353, 0.5381], ["Ga", 0.0044, 0.3376, 0.5384], ["N", 0.0, 0.5, 0.525], ["N", 0.1667, 0.8333, 0.525], ["N", 0.0, 0.0, 0.525], ["N", 0.1667, 0.3333, 0.525], ["N", 0.3333, 0.6667, 0.525], ["N", 0.3333, 0.1667, 0.525], ["N", 0.5, 0.5, 0.525], ["N", 0.6667, 0.8333, 0.525], ["N", 0.5, 0.0, 0.525], ["N", 0.6667, 0.3333, 0.525], ["N", 0.8333, 0.6667, 0.525], ["N", 0.8333, 0.1667, 0.525], ["Ga", 0.0, 0.5, 0.4836], ["Ga", 0.1667, 0.8333, 0.4836], ["Ga", 0.0, 0.0, 0.4836], ["Ga", 0.1667, 0.3333, 0.4836], ["Ga", 0.3333, 0.6667, 0.4836], ["Ga", 0.3333, 0.1667, 0.4836], ["Ga", 0.5, 0.5, 0.4836], ["Ga", 0.6667, 0.8333, 0.4836], ["Ga", 0.5, 0.0, 0.4836], ["Ga", 0.6667, 0.3333, 0.4836], ["Ga", 0.8333, 0.6667, 0.4836], ["Ga", 0.8333, 0.1667, 0.4836], ["N", 0.1667, 0.6667, 0.47], ["N", 0.3333, 1.0, 0.47], ["N", 0.1667, 0.1667, 0.47], ["N", 0.3333, 0.5, 0.47], ["N", 0.5, 0.8333, 0.47], ["N", 0.5, 0.3333, 0.47], ["N", 0.6667, 0.6667, 0.47], ["N", 0.8333, 1.0, 0.47], ["N", 0.6667, 0.1667, 0.47], ["N", 0.8333, 0.5, 0.47], ["N", 0.0, 0.8333, 0.47], ["N", 1.0, 0.3333, 0.47], ["Ga", 0.1667, 0.6667, 0.4286], ["Ga", 0.3333, 1.0, 0.4286], ["Ga", 0.1667, 0.1667, 0.4286], ["Ga", 0.3333, 0.5, 0.4286], ["Ga", 0.5, 0.8333, 0.4286], ["Ga", 0.5, 0.3333, 0.4286], ["Ga", 0.6667, 0.6667, 0.4286], ["Ga", 0.8333, 1.0, 0.4286], ["Ga", 0.6667, 0.1667, 0.4286], ["Ga", 0.8333, 0.5, 0.4286], ["Ga", 0.0, 0.8333, 0.4286], ["Ga", 1.0, 0.3333, 0.4286], ["N", 0.0, 0.5, 0.4151], ["N", 0.1667, 0.8333, 0.4151], ["N", 0.0, 0.0, 0.4151], ["N", 0.1667, 0.3333, 0.4151], ["N", 0.3333, 0.6667, 0.4151], ["N", 0.3333, 0.1667, 0.4151], ["N", 0.5, 0.5, 0.4151], ["N", 0.6667, 0.8333, 0.4151], ["N", 0.5, 0.0, 0.4151], ["N", 0.6667, 0.3333, 0.4151], ["N", 0.8333, 0.6667, 0.4151], ["N", 0.8333, 0.1667, 0.4151], ["Ga", 0.0, 0.5, 0.3737], ["Ga", 0.1667, 0.8333, 0.3737], ["Ga", 0.0, 0.0, 0.3737], ["Ga", 0.1667, 0.3333, 0.3737], ["Ga", 0.3333, 0.6667, 0.3737], ["Ga", 0.3333, 0.1667, 0.3737], ["Ga", 0.5, 0.5, 0.3737], ["Ga", 0.6667, 0.8333, 0.3737], ["Ga", 0.5, 0.0, 0.3737], ["Ga", 0.6667, 0.3333, 0.3737], ["Ga", 0.8333, 0.6667, 0.3737], ["Ga", 0.8333, 0.1667, 0.3737], ["N", 0.1667, 0.6667, 0.3602], ["N", 0.3333, 1.0, 0.3602], ["N", 0.1667, 0.1667, 0.3602], ["N", 0.3333, 0.5, 0.3602], ["N", 0.5, 0.8333, 0.3602], ["N", 0.5, 0.3333, 0.3602], ["N", 0.6667, 0.6667, 0.3602], ["N", 0.8333, 1.0, 0.3602], ["N", 0.6667, 0.1667, 0.3602], ["N", 0.8333, 0.5, 0.3602], ["N", 0.0, 0.8333, 0.3602], ["N", 1.0, 0.3333, 0.3602], ["H", 0.3333, 1.0, 0.3386], ["H", 0.1667, 0.1667, 0.3386], ["H", 0.3333, 0.5, 0.3386], ["H", 0.5, 0.8333, 0.3386], ["H", 0.6667, 0.6667, 0.3386], ["H", 0.6667, 0.1667, 0.3386], ["H", 0.8333, 0.5, 0.3386], ["H", 0.0, 0.8333, 0.3386], ["H", 1.0, 0.3333, 0.3386], ["Ga", 0.9989, 0.5004, 0.9997], ["Ga", 0.1638, 0.8308, 0.9986], ["Ga", 0.993, 0.9957, 0.9972], ["Ga", 0.1619, 0.3351, 0.0002], ["Ga", 0.3345, 0.6659, 0.0033], ["Ga", 0.3263, 0.1594, 0.0028], ["Ga", 0.4939, 0.4934, 0.0028], ["Ga", 0.665, 0.83, 0.0026], ["Ga", 0.5017, 0.9958, 0.9989], ["Ga", 0.6593, 0.3282, 0.003], ["Ga", 0.8251, 0.6605, 0.9979], ["Ga", 0.8314, 0.172, 0.9985], ["N", 0.1661, 0.6666, 0.0133], ["N", 0.333, 0.9957, 0.0129], ["N", 0.1599, 0.1632, 0.0123], ["N", 0.3304, 0.4971, 0.0146], ["N", 0.5003, 0.8322, 0.0158], ["N", 0.4931, 0.3273, 0.0158], ["N", 0.6617, 0.6615, 0.0138], ["N", 0.8308, 0.0019, 0.0121], ["N", 0.6628, 0.1636, 0.0137], ["N", 0.8285, 0.4969, 0.0129], ["N", 0.9943, 0.8295, 0.012], ["N", 0.996, 0.3336, 0.0139], ["Ga", 0.1661, 0.6669, 0.055], ["Ga", 0.3337, 0.9986, 0.0547], ["Ga", 0.165, 0.166, 0.0546], ["Ga", 0.3327, 0.4993, 0.0558], ["Ga", 0.5004, 0.8339, 0.0561], ["Ga", 0.4994, 0.3325, 0.0565], ["Ga", 0.6669, 0.6661, 0.0553], ["Ga", 0.834, 0.0013, 0.0544], ["Ga", 0.6663, 0.1654, 0.055], ["Ga", 0.8334, 0.5004, 0.0547], ["Ga", 0.9993, 0.8331, 0.0539], ["Ga", 0.9992, 0.3334, 0.0549], ["N", 0.0, 0.5, 0.0685], ["N", 0.1667, 0.8333, 0.0685], ["N", 0.0, 0.0, 0.0685], ["N", 0.1667, 0.3333, 0.0685], ["N", 0.3333, 0.6667, 0.0685], ["N", 0.3333, 0.1667, 0.0685], ["N", 0.5, 0.5, 0.0685], ["N", 0.6667, 0.8333, 0.0685], ["N", 0.5, 0.0, 0.0685], ["N", 0.6667, 0.3333, 0.0685], ["N", 0.8333, 0.6667, 0.0685], ["N", 0.8333, 0.1667, 0.0685], ["Ga", 0.0, 0.5, 0.1099], ["Ga", 0.1667, 0.8333, 0.1099], ["Ga", 0.0, 0.0, 0.1099], ["Ga", 0.1667, 0.3333, 0.1099], ["Ga", 0.3333, 0.6667, 0.1099], ["Ga", 0.3333, 0.1667, 0.1099], ["Ga", 0.5, 0.5, 0.1099], ["Ga", 0.6667, 0.8333, 0.1099], ["Ga", 0.5, 0.0, 0.1099], ["Ga", 0.6667, 0.3333, 0.1099], ["Ga", 0.8333, 0.6667, 0.1099], ["Ga", 0.8333, 0.1667, 0.1099], ["N", 0.1667, 0.6667, 0.1234], ["N", 0.3333, 1.0, 0.1234], ["N", 0.1667, 0.1667, 0.1234], ["N", 0.3333, 0.5, 0.1234], ["N", 0.5, 0.8333, 0.1234], ["N", 0.5, 0.3333, 0.1234], ["N", 0.6667, 0.6667, 0.1234], ["N", 0.8333, 1.0, 0.1234], ["N", 0.6667, 0.1667, 0.1234], ["N", 0.8333, 0.5, 0.1234], ["N", 0.0, 0.8333, 0.1234], ["N", 1.0, 0.3333, 0.1234], ["Ga", 0.1667, 0.6667, 0.1648], ["Ga", 0.3333, 1.0, 0.1648], ["Ga", 0.1667, 0.1667, 0.1648], ["Ga", 0.3333, 0.5, 0.1648], ["Ga", 0.5, 0.8333, 0.1648], ["Ga", 0.5, 0.3333, 0.1648], ["Ga", 0.6667, 0.6667, 0.1648], ["Ga", 0.8333, 1.0, 0.1648], ["Ga", 0.6667, 0.1667, 0.1648], ["Ga", 0.8333, 0.5, 0.1648], ["Ga", 0.0, 0.8333, 0.1648], ["Ga", 1.0, 0.3333, 0.1648], ["N", 0.0, 0.5, 0.1783], ["N", 0.1667, 0.8333, 0.1783], ["N", 0.0, 0.0, 0.1783], ["N", 0.1667, 0.3333, 0.1783], ["N", 0.3333, 0.6667, 0.1783], ["N", 0.3333, 0.1667, 0.1783], ["N", 0.5, 0.5, 0.1783], ["N", 0.6667, 0.8333, 0.1783], ["N", 0.5, 0.0, 0.1783], ["N", 0.6667, 0.3333, 0.1783], ["N", 0.8333, 0.6667, 0.1783], ["N", 0.8333, 0.1667, 0.1783], ["Ga", 0.0, 0.5, 0.2197], ["Ga", 0.1667, 0.8333, 0.2197], ["Ga", 0.0, 0.0, 0.2197], ["Ga", 0.1667, 0.3333, 0.2197], ["Ga", 0.3333, 0.6667, 0.2197], ["Ga", 0.3333, 0.1667, 0.2197], ["Ga", 0.5, 0.5, 0.2197], ["Ga", 0.6667, 0.8333, 0.2197], ["Ga", 0.5, 0.0, 0.2197], ["Ga", 0.6667, 0.3333, 0.2197], ["Ga", 0.8333, 0.6667, 0.2197], ["Ga", 0.8333, 0.1667, 0.2197], ["N", 0.1667, 0.6667, 0.2333], ["N", 0.3333, 1.0, 0.2333], ["N", 0.1667, 0.1667, 0.2333], ["N", 0.3333, 0.5, 0.2333], ["N", 0.5, 0.8333, 0.2333], ["N", 0.5, 0.3333, 0.2333], ["N", 0.6667, 0.6667, 0.2333], ["N", 0.8333, 1.0, 0.2333], ["N", 0.6667, 0.1667, 0.2333], ["N", 0.8333, 0.5, 0.2333], ["N", 0.0, 0.8333, 0.2333], ["N", 1.0, 0.3333, 0.2333], ["H", 0.3333, 1.0, 0.2548], ["H", 0.1667, 0.1667, 0.2548], ["H", 0.3333, 0.5, 0.2548], ["H", 0.5, 0.8333, 0.2548], ["H", 0.6667, 0.6667, 0.2548], ["H", 0.6667, 0.1667, 0.2548], ["H", 0.8333, 0.5, 0.2548], ["H", 0.0, 0.8333, 0.2548], ["H", 1.0, 0.3333, 0.2548], ["La", 0.7499, 0.0192, 0.9284], ["La", 0.3673, 0.7969, 0.8644], ["O", 0.0439, 0.0376, 0.6326], ["O", 0.32, 0.4502, 0.9069], ["La", 0.1635, 0.2054, 0.9317], ["O", 0.7805, 0.2409, 0.6607], ["O", 0.2289, 0.5953, 0.7611], ["O", 0.3593, 0.1434, 0.6306], ["La", 0.5807, 0.6186, 0.9273], ["La", 0.1401, 0.4899, 0.6664], ["La", 0.2139, 0.0495, 0.8599], ["O", 0.6052, 0.3109, 0.9628], ["La", 0.0151, 0.343, 0.7435], ["B", 0.716, 0.046, 0.8361], ["La", 0.7054, 0.6885, 0.6592], ["O", 0.6799, 0.7343, 0.7611], ["N", 0.3, 0.9144, 0.7804], ["O", 0.3566, 0.1865, 0.9615], ["La", 0.0907, 0.8903, 0.6697], ["O", 0.9605, 0.129, 0.9053], ["O", 0.4864, 0.0148, 0.6296], ["O", 0.5931, 0.7934, 0.896], ["O", 0.7299, 0.9502, 0.7828], ["O", 0.7743, 0.6763, 0.9015], ["B", 0.1395, 0.1707, 0.6456], ["O", 0.3998, 0.018, 0.8777], ["O", 0.5676, 0.5431, 0.8395], ["O", 0.0449, 0.3356, 0.7945], ["La", 0.3546, 0.98, 0.9289], ["O", 0.6292, 0.8106, 0.9616], ["La", 0.8165, 0.3792, 0.9339], ["O", 0.6648, 0.3991, 0.8312], ["La", 0.1157, 0.5722, 0.8035], ["O", 0.6663, 0.3468, 0.634], ["O", 0.5245, 0.4334, 0.757], ["O", 0.9686, 0.1683, 0.7035], ["O", 0.1847, 0.0432, 0.8046], ["N", 0.4443, 0.295, 0.8581], ["O", 0.1721, 0.0153, 0.909], ["La", 0.5633, 0.0313, 0.7799], ["O", 0.9844, 0.8411, 0.852], ["La", 0.7266, 0.5638, 0.7951], ["B", 0.7223, 0.8222, 0.7844], ["B", 0.034, 0.7652, 0.8374], ["O", 0.371, 0.014, 0.672], ["O", 0.1638, 0.3613, 0.9623], ["O", 0.0723, 0.8104, 0.717], ["La", 0.2552, 0.7741, 0.7332], ["O", 0.8074, 0.0095, 0.8473], ["O", 0.9961, 0.4385, 0.9016], ["La", 0.8615, 0.0792, 0.6614], ["La", 0.8758, 0.5804, 0.7163], ["O", 0.3145, 0.6426, 0.6332], ["N", 0.1574, 0.3002, 0.6365], ["B", 0.4817, 0.3129, 0.9621], ["O", 0.5573, 0.5553, 0.6942], ["O", 0.1724, 0.804, 0.8421], ["O", 0.9542, 0.6599, 0.8186], ["La", 0.5978, 0.1964, 0.8602], ["La", 0.9896, 0.1147, 0.8048], ["B", 0.5044, 0.8215, 0.9613], ["La", 0.7903, 0.9672, 0.7299], ["O", 0.7736, 0.1853, 0.8288], ["O", 0.7258, 0.1881, 0.8992], ["N", 0.9947, 0.533, 0.6341], ["O", 0.2346, 0.3696, 0.7252], ["O", 0.5178, 0.5052, 0.633], ["La", 0.3258, 0.431, 0.8586], ["La", 0.9781, 0.8072, 0.9315], ["O", 0.1677, 0.8442, 0.9598], ["O", 0.2785, 0.7652, 0.9082], ["O", 0.0251, 0.5081, 0.7099], ["O", 0.127, 0.216, 0.8501], ["N", 0.5176, 0.955, 0.96], ["O", 0.8748, 0.6787, 0.627], ["La", 0.4327, 0.5703, 0.7318], ["O", 0.824, 0.2019, 0.9601], ["O", 0.0074, 0.0946, 0.757], ["O", 0.23, 0.8851, 0.6315], ["O", 0.7728, 0.79, 0.8078], ["B", 0.7203, 0.3206, 0.6581], ["O", 0.5724, 0.9651, 0.8348], ["La", 0.168, 0.1448, 0.7227], ["O", 0.7954, 0.6508, 0.9596], ["B", 0.9293, 0.6066, 0.6425], ["O", 0.3846, 0.6905, 0.964], ["N", 0.8573, 0.4637, 0.7648], ["O", 0.6815, 0.363, 0.6832], ["B", 0.3646, 0.0195, 0.6407], ["O", 0.4967, 0.9278, 0.7377], ["B", 0.5091, 0.313, 0.7458], ["La", 0.4598, 0.8317, 0.6603], ["O", 0.7686, 0.1626, 0.7425], ["O", 0.4778, 0.4354, 0.9635], ["B", 0.7352, 0.3488, 0.7611], ["O", 0.3277, 0.6713, 0.6957], ["O", 0.6608, 0.9709, 0.6892], ["O", 0.4268, 0.2404, 0.7229], ["O", 0.8759, 0.8854, 0.6848], ["B", 0.2388, 0.9765, 0.7925], ["La", 0.6005, 0.1348, 0.7078], ["La", 0.9513, 0.2607, 0.8708], ["O", 0.2532, 0.5805, 0.8406], ["B", 0.5554, 0.4095, 0.8437], ["O", 0.1887, 0.1527, 0.6717], ["La", 0.191, 0.5531, 0.9313], ["La", 0.4515, 0.3317, 0.6657], ["N", 0.5967, 0.2567, 0.7573], ["La", 0.7453, 0.7754, 0.8602], ["O", 0.9804, 0.9956, 0.9579], ["O", 0.6743, 0.8575, 0.6336], ["O", 0.0017, 0.5196, 0.9611], ["O", 0.9185, 0.6395, 0.6707]]}, "structure_after_r2scan": {"lattice_angstrom": [[9.567, 5.524, 0.0], [-9.567, 5.524, 0.0], [0.0, 0.0, 47.28]], "sites_fractional": [["Ga", 0.003, 0.511, 0.5963], ["Ga", 0.1777, 0.8414, 0.5936], ["Ga", 0.0119, 0.0099, 0.5932], ["Ga", 0.1716, 0.3343, 0.597], ["Ga", 0.3304, 0.6634, 0.5946], ["Ga", 0.34, 0.1679, 0.5919], ["Ga", 0.5035, 0.5042, 0.5951], ["Ga", 0.6698, 0.8399, 0.5948], ["Ga", 0.5006, 0.0037, 0.5912], ["Ga", 0.6699, 0.3397, 0.5937], ["Ga", 0.8413, 0.6713, 0.5894], ["Ga", 0.8379, 0.178, 0.5888], ["N", 0.17, 0.672, 0.5799], ["N", 0.3376, 0.0038, 0.5772], ["N", 0.1747, 0.1732, 0.5794], ["N", 0.3351, 0.4998, 0.5807], ["N", 0.5015, 0.8343, 0.5807], ["N", 0.5043, 0.3386, 0.5799], ["N", 0.6716, 0.6741, 0.5805], ["N", 0.84, 0.0082, 0.5812], ["N", 0.6694, 0.1719, 0.5796], ["N", 0.8354, 0.5009, 0.5787], ["N", 0.0098, 0.8434, 0.5796], ["N", 0.0072, 0.3434, 0.5815], ["Ga", 0.1672, 0.6675, 0.5391], ["Ga", 0.3329, 0.0001, 0.5374], ["Ga", 0.1683, 0.1685, 0.5387], ["Ga", 0.3334, 0.4995, 0.5396], ["Ga", 0.4993, 0.8323, 0.5391], ["Ga", 0.5004, 0.3345, 0.5389], ["Ga", 0.6661, 0.6669, 0.5389], ["Ga", 0.834, 0.9998, 0.5386], ["Ga", 0.6659, 0.1676, 0.5379], ["Ga", 0.8339, 0.4991, 0.5382], ["Ga", 0.0028, 0.8356, 0.5384], ["Ga", 0.0035, 0.3371, 0.5392], ["N", 0.0, 0.5, 0.525], ["N", 0.1667, 0.8333, 0.525], ["N", 0.0, 0.0, 0.525], ["N", 0.1667, 0.3333, 0.525], ["N", 0.3333, 0.6667, 0.525], ["N", 0.3333, 0.1667, 0.525], ["N", 0.5, 0.5, 0.525], ["N", 0.6667, 0.8333, 0.525], ["N", 0.5, 0.0, 0.525], ["N", 0.6667, 0.3333, 0.525], ["N", 0.8333, 0.6667, 0.525], ["N", 0.8333, 0.1667, 0.525], ["Ga", 0.0, 0.5, 0.4836], ["Ga", 0.1667, 0.8333, 0.4836], ["Ga", 0.0, 0.0, 0.4836], ["Ga", 0.1667, 0.3333, 0.4836], ["Ga", 0.3333, 0.6667, 0.4836], ["Ga", 0.3333, 0.1667, 0.4836], ["Ga", 0.5, 0.5, 0.4836], ["Ga", 0.6667, 0.8333, 0.4836], ["Ga", 0.5, 0.0, 0.4836], ["Ga", 0.6667, 0.3333, 0.4836], ["Ga", 0.8333, 0.6667, 0.4836], ["Ga", 0.8333, 0.1667, 0.4836], ["N", 0.1667, 0.6667, 0.47], ["N", 0.3333, 1.0, 0.47], ["N", 0.1667, 0.1667, 0.47], ["N", 0.3333, 0.5, 0.47], ["N", 0.5, 0.8333, 0.47], ["N", 0.5, 0.3333, 0.47], ["N", 0.6667, 0.6667, 0.47], ["N", 0.8333, 1.0, 0.47], ["N", 0.6667, 0.1667, 0.47], ["N", 0.8333, 0.5, 0.47], ["N", 0.0, 0.8333, 0.47], ["N", 1.0, 0.3333, 0.47], ["Ga", 0.1667, 0.6667, 0.4286], ["Ga", 0.3333, 1.0, 0.4286], ["Ga", 0.1667, 0.1667, 0.4286], ["Ga", 0.3333, 0.5, 0.4286], ["Ga", 0.5, 0.8333, 0.4286], ["Ga", 0.5, 0.3333, 0.4286], ["Ga", 0.6667, 0.6667, 0.4286], ["Ga", 0.8333, 1.0, 0.4286], ["Ga", 0.6667, 0.1667, 0.4286], ["Ga", 0.8333, 0.5, 0.4286], ["Ga", 0.0, 0.8333, 0.4286], ["Ga", 1.0, 0.3333, 0.4286], ["N", 0.0, 0.5, 0.4151], ["N", 0.1667, 0.8333, 0.4151], ["N", 0.0, 0.0, 0.4151], ["N", 0.1667, 0.3333, 0.4151], ["N", 0.3333, 0.6667, 0.4151], ["N", 0.3333, 0.1667, 0.4151], ["N", 0.5, 0.5, 0.4151], ["N", 0.6667, 0.8333, 0.4151], ["N", 0.5, 0.0, 0.4151], ["N", 0.6667, 0.3333, 0.4151], ["N", 0.8333, 0.6667, 0.4151], ["N", 0.8333, 0.1667, 0.4151], ["Ga", 0.0, 0.5, 0.3737], ["Ga", 0.1667, 0.8333, 0.3737], ["Ga", 0.0, 0.0, 0.3737], ["Ga", 0.1667, 0.3333, 0.3737], ["Ga", 0.3333, 0.6667, 0.3737], ["Ga", 0.3333, 0.1667, 0.3737], ["Ga", 0.5, 0.5, 0.3737], ["Ga", 0.6667, 0.8333, 0.3737], ["Ga", 0.5, 0.0, 0.3737], ["Ga", 0.6667, 0.3333, 0.3737], ["Ga", 0.8333, 0.6667, 0.3737], ["Ga", 0.8333, 0.1667, 0.3737], ["N", 0.1667, 0.6667, 0.3602], ["N", 0.3333, 1.0, 0.3602], ["N", 0.1667, 0.1667, 0.3602], ["N", 0.3333, 0.5, 0.3602], ["N", 0.5, 0.8333, 0.3602], ["N", 0.5, 0.3333, 0.3602], ["N", 0.6667, 0.6667, 0.3602], ["N", 0.8333, 1.0, 0.3602], ["N", 0.6667, 0.1667, 0.3602], ["N", 0.8333, 0.5, 0.3602], ["N", 0.0, 0.8333, 0.3602], ["N", 1.0, 0.3333, 0.3602], ["H", 0.3333, 1.0, 0.3386], ["H", 0.1667, 0.1667, 0.3386], ["H", 0.3333, 0.5, 0.3386], ["H", 0.5, 0.8333, 0.3386], ["H", 0.6667, 0.6667, 0.3386], ["H", 0.6667, 0.1667, 0.3386], ["H", 0.8333, 0.5, 0.3386], ["H", 0.0, 0.8333, 0.3386], ["H", 1.0, 0.3333, 0.3386], ["Ga", 0.9984, 0.4994, 0.9991], ["Ga", 0.1616, 0.8296, 0.9982], ["Ga", 0.9916, 0.994, 0.9968], ["Ga", 0.1615, 0.3331, 0.0002], ["Ga", 0.3336, 0.665, 0.0032], ["Ga", 0.3264, 0.1584, 0.0027], ["Ga", 0.4939, 0.493, 0.0024], ["Ga", 0.6641, 0.8285, 0.0019], ["Ga", 0.5014, 0.9951, 0.9988], ["Ga", 0.6603, 0.3283, 0.0027], ["Ga", 0.8265, 0.6603, 0.9979], ["Ga", 0.8313, 0.1731, 0.9991], ["N", 0.1654, 0.6659, 0.0133], ["N", 0.3319, 0.9943, 0.0129], ["N", 0.1596, 0.1613, 0.0125], ["N", 0.3305, 0.4965, 0.0146], ["N", 0.5003, 0.831, 0.0157], ["N", 0.4934, 0.327, 0.0158], ["N", 0.6618, 0.6611, 0.0136], ["N", 0.8294, 0.001, 0.0121], ["N", 0.6617, 0.1633, 0.014], ["N", 0.829, 0.4963, 0.0131], ["N", 0.9938, 0.8295, 0.0123], ["N", 0.9969, 0.334, 0.0142], ["Ga", 0.1659, 0.6669, 0.0547], ["Ga", 0.3334, 0.9983, 0.0545], ["Ga", 0.1647, 0.1655, 0.0544], ["Ga", 0.3327, 0.4993, 0.0555], ["Ga", 0.5005, 0.8338, 0.0559], ["Ga", 0.4994, 0.3325, 0.0562], ["Ga", 0.6669, 0.6662, 0.055], ["Ga", 0.8337, 0.001, 0.0541], ["Ga", 0.666, 0.1655, 0.055], ["Ga", 0.8335, 0.5004, 0.0546], ["Ga", 0.9992, 0.8332, 0.0538], ["Ga", 0.9993, 0.3337, 0.0549], ["N", 0.0, 0.5, 0.0685], ["N", 0.1667, 0.8333, 0.0685], ["N", 0.0, 0.0, 0.0685], ["N", 0.1667, 0.3333, 0.0685], ["N", 0.3333, 0.6667, 0.0685], ["N", 0.3333, 0.1667, 0.0685], ["N", 0.5, 0.5, 0.0685], ["N", 0.6667, 0.8333, 0.0685], ["N", 0.5, 0.0, 0.0685], ["N", 0.6667, 0.3333, 0.0685], ["N", 0.8333, 0.6667, 0.0685], ["N", 0.8333, 0.1667, 0.0685], ["Ga", 0.0, 0.5, 0.1099], ["Ga", 0.1667, 0.8333, 0.1099], ["Ga", 0.0, 0.0, 0.1099], ["Ga", 0.1667, 0.3333, 0.1099], ["Ga", 0.3333, 0.6667, 0.1099], ["Ga", 0.3333, 0.1667, 0.1099], ["Ga", 0.5, 0.5, 0.1099], ["Ga", 0.6667, 0.8333, 0.1099], ["Ga", 0.5, 0.0, 0.1099], ["Ga", 0.6667, 0.3333, 0.1099], ["Ga", 0.8333, 0.6667, 0.1099], ["Ga", 0.8333, 0.1667, 0.1099], ["N", 0.1667, 0.6667, 0.1234], ["N", 0.3333, 1.0, 0.1234], ["N", 0.1667, 0.1667, 0.1234], ["N", 0.3333, 0.5, 0.1234], ["N", 0.5, 0.8333, 0.1234], ["N", 0.5, 0.3333, 0.1234], ["N", 0.6667, 0.6667, 0.1234], ["N", 0.8333, 1.0, 0.1234], ["N", 0.6667, 0.1667, 0.1234], ["N", 0.8333, 0.5, 0.1234], ["N", 0.0, 0.8333, 0.1234], ["N", 1.0, 0.3333, 0.1234], ["Ga", 0.1667, 0.6667, 0.1648], ["Ga", 0.3333, 1.0, 0.1648], ["Ga", 0.1667, 0.1667, 0.1648], ["Ga", 0.3333, 0.5, 0.1648], ["Ga", 0.5, 0.8333, 0.1648], ["Ga", 0.5, 0.3333, 0.1648], ["Ga", 0.6667, 0.6667, 0.1648], ["Ga", 0.8333, 1.0, 0.1648], ["Ga", 0.6667, 0.1667, 0.1648], ["Ga", 0.8333, 0.5, 0.1648], ["Ga", 0.0, 0.8333, 0.1648], ["Ga", 1.0, 0.3333, 0.1648], ["N", 0.0, 0.5, 0.1783], ["N", 0.1667, 0.8333, 0.1783], ["N", 0.0, 0.0, 0.1783], ["N", 0.1667, 0.3333, 0.1783], ["N", 0.3333, 0.6667, 0.1783], ["N", 0.3333, 0.1667, 0.1783], ["N", 0.5, 0.5, 0.1783], ["N", 0.6667, 0.8333, 0.1783], ["N", 0.5, 0.0, 0.1783], ["N", 0.6667, 0.3333, 0.1783], ["N", 0.8333, 0.6667, 0.1783], ["N", 0.8333, 0.1667, 0.1783], ["Ga", 0.0, 0.5, 0.2197], ["Ga", 0.1667, 0.8333, 0.2197], ["Ga", 0.0, 0.0, 0.2197], ["Ga", 0.1667, 0.3333, 0.2197], ["Ga", 0.3333, 0.6667, 0.2197], ["Ga", 0.3333, 0.1667, 0.2197], ["Ga", 0.5, 0.5, 0.2197], ["Ga", 0.6667, 0.8333, 0.2197], ["Ga", 0.5, 0.0, 0.2197], ["Ga", 0.6667, 0.3333, 0.2197], ["Ga", 0.8333, 0.6667, 0.2197], ["Ga", 0.8333, 0.1667, 0.2197], ["N", 0.1667, 0.6667, 0.2333], ["N", 0.3333, 1.0, 0.2333], ["N", 0.1667, 0.1667, 0.2333], ["N", 0.3333, 0.5, 0.2333], ["N", 0.5, 0.8333, 0.2333], ["N", 0.5, 0.3333, 0.2333], ["N", 0.6667, 0.6667, 0.2333], ["N", 0.8333, 1.0, 0.2333], ["N", 0.6667, 0.1667, 0.2333], ["N", 0.8333, 0.5, 0.2333], ["N", 0.0, 0.8333, 0.2333], ["N", 1.0, 0.3333, 0.2333], ["H", 0.3333, 1.0, 0.2548], ["H", 0.1667, 0.1667, 0.2548], ["H", 0.3333, 0.5, 0.2548], ["H", 0.5, 0.8333, 0.2548], ["H", 0.6667, 0.6667, 0.2548], ["H", 0.6667, 0.1667, 0.2548], ["H", 0.8333, 0.5, 0.2548], ["H", 0.0, 0.8333, 0.2548], ["H", 1.0, 0.3333, 0.2548], ["La", 0.7599, 0.0292, 0.9313], ["La", 0.3679, 0.7783, 0.866], ["O", 0.0417, 0.039, 0.6328], ["O", 0.3138, 0.4314, 0.9075], ["La", 0.1663, 0.1982, 0.9313], ["O", 0.7971, 0.2419, 0.6465], ["O", 0.2199, 0.591, 0.764], ["O", 0.3544, 0.1427, 0.6303], ["La", 0.568, 0.61, 0.9255], ["La", 0.1479, 0.4935, 0.6671], ["La", 0.2055, 0.0297, 0.8592], ["O", 0.6075, 0.3126, 0.963], ["La", 0.0299, 0.3623, 0.7456], ["B", 0.7122, 0.0217, 0.8386], ["La", 0.7122, 0.6931, 0.6604], ["O", 0.6818, 0.7416, 0.7561], ["N", 0.2971, 0.907, 0.7817], ["O", 0.3595, 0.1844, 0.9618], ["La", 0.0911, 0.8923, 0.6708], ["O", 0.9625, 0.1344, 0.9068], ["O", 0.4825, 0.0157, 0.6294], ["O", 0.5612, 0.7427, 0.8888], ["O", 0.7276, 0.9399, 0.7843], ["O", 0.7567, 0.6459, 0.9015], ["B", 0.1395, 0.1721, 0.6454], ["O", 0.3923, 0.9986, 0.8786], ["O", 0.5592, 0.5035, 0.8362], ["O", 0.0395, 0.3351, 0.7985], ["La", 0.3485, 0.9694, 0.9289], ["O", 0.6259, 0.8071, 0.961], ["La", 0.815, 0.3852, 0.9324], ["O", 0.6225, 0.3343, 0.8232], ["La", 0.1124, 0.5691, 0.8072], ["O", 0.661, 0.3487, 0.6324], ["O", 0.5163, 0.4232, 0.7577], ["O", 0.9607, 0.1837, 0.7047], ["O", 0.1575, 0.0147, 0.8047], ["N", 0.4302, 0.2619, 0.8567], ["O", 0.1666, 0.005, 0.9089], ["La", 0.5568, 0.0308, 0.7834], ["O", 0.9753, 0.8132, 0.8578], ["La", 0.716, 0.5225, 0.7918], ["B", 0.7166, 0.8086, 0.7822], ["B", 0.0174, 0.7346, 0.8419], ["O", 0.3682, 0.0162, 0.672], ["O", 0.1619, 0.3525, 0.9626], ["O", 0.0918, 0.8204, 0.717], ["La", 0.26, 0.7653, 0.7343], ["O", 0.7988, 0.9778, 0.8487], ["O", 0.9936, 0.4367, 0.9009], ["La", 0.8646, 0.0857, 0.6625], ["La", 0.8876, 0.5895, 0.7183], ["O", 0.3156, 0.644, 0.633], ["N", 0.1608, 0.303, 0.6366], ["B", 0.4832, 0.3123, 0.9624], ["O", 0.5731, 0.5429, 0.6943], ["O", 0.1583, 0.7758, 0.8428], ["O", 0.9264, 0.6241, 0.825], ["La", 0.591, 0.1746, 0.8613], ["La", 0.9795, 0.1113, 0.805], ["B", 0.5015, 0.8189, 0.9613], ["La", 0.7796, 0.9785, 0.7314], ["O", 0.7748, 0.1629, 0.8316], ["O", 0.723, 0.1846, 0.9014], ["N", 0.0013, 0.5424, 0.635], ["O", 0.2393, 0.3783, 0.7238], ["O", 0.521, 0.5097, 0.6335], ["La", 0.3284, 0.4165, 0.8585], ["La", 0.9692, 0.799, 0.9298], ["O", 0.1579, 0.8416, 0.9598], ["O", 0.2859, 0.7555, 0.9108], ["O", 0.051, 0.5314, 0.7104], ["O", 0.1244, 0.2046, 0.8511], ["N", 0.5168, 0.9531, 0.9604], ["O", 0.8759, 0.6821, 0.6275], ["La", 0.4492, 0.569, 0.7306], ["O", 0.8245, 0.2081, 0.9612], ["O", 0.0039, 0.1072, 0.7574], ["O", 0.2272, 0.8856, 0.6318], ["O", 0.7505, 0.7531, 0.8045], ["B", 0.7208, 0.3039, 0.6527], ["O", 0.5678, 0.9486, 0.837], ["La", 0.1604, 0.1504, 0.7222], ["O", 0.7996, 0.6487, 0.9599], ["B", 0.9307, 0.6103, 0.6433], ["O", 0.3813, 0.6885, 0.9642], ["N", 0.8461, 0.4494, 0.7603], ["O", 0.6821, 0.3196, 0.6802], ["B", 0.3601, 0.0189, 0.6404], ["O", 0.512, 0.9278, 0.7413], ["B", 0.5052, 0.3053, 0.7457], ["La", 0.4674, 0.835, 0.6591], ["O", 0.7723, 0.196, 0.7514], ["O", 0.4773, 0.4334, 0.9638], ["B", 0.7412, 0.3052, 0.7565], ["O", 0.3496, 0.678, 0.6957], ["O", 0.6588, 0.9869, 0.6897], ["O", 0.4178, 0.2388, 0.7224], ["O", 0.8746, 0.891, 0.6879], ["B", 0.2241, 0.9599, 0.7927], ["La", 0.5598, 0.1195, 0.7092], ["La", 0.955, 0.2584, 0.8706], ["O", 0.2453, 0.5602, 0.8436], ["B", 0.5338, 0.3651, 0.8387], ["O", 0.1851, 0.154, 0.6719], ["La", 0.1871, 0.5394, 0.9313], ["La", 0.458, 0.3293, 0.6651], ["N", 0.5886, 0.2443, 0.7551], ["La", 0.7334, 0.7377, 0.8567], ["O", 0.9724, 0.9915, 0.9578], ["O", 0.6773, 0.86, 0.6339], ["O", 0.001, 0.5176, 0.9607], ["O", 0.913, 0.6393, 0.6714]]}, "definitions": "The barrier for holes is the channel's valence edge less the insulator's, and that for electrons is the insulator's conduction edge less the channel's. By our own rule, the glass's valence edge passes over one filled level for every 20 anions, which in oxides usually puts it 0.2 to 0.7 eV under the highest, and with nitrogen can put it further. Its conduction edge passes over up to as many empty levels that are spread over fewer than ten atoms.", "run_times": ["r²SCAN and HSE06 on the channel's crystal (4 atoms): 11 s on 16 vCPUs (Intel Xeon).", "melt, quench and vibrations of the glass with PET-MAD, 6 runs (97 atoms): 753 to 2,177 s each on 4 vCPUs (AMD EPYC, Intel Xeon).", "r²SCAN relaxation of the glass in the DFT code, 6 runs (97 atoms): 154 to 591 s each on 16 vCPUs (AMD EPYC, Intel Xeon).", "levels of the glass in the DFT code, once with HSE06 and twice with dielectric-dependent PBE0, 6 runs (97 atoms): 219 to 763 s each on 16 vCPUs (AMD EPYC, Intel Xeon).", "melt and quench of the insulator on the channel with PET-MAD, 10 runs (281 atoms): 943 to 2,924 s each on 16 vCPUs (AMD EPYC).", "r²SCAN relaxation of the stack in the DFT code, 10 runs (371 atoms): 449 to 1,200 s each on 16 vCPUs (AMD EPYC, Intel Xeon)."]}